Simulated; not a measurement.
{"film": "W", "face": "W(110)", "precursor": "WF6", "co_reactants": ["Zn(C2H5)2"], "about": "A calculated cycle of thermal atomic layer deposition (ALD), in growth on one face of the film itself, so it says nothing of nucleation on another material. Its values are calculated, and use a measurement only where they say so. The precursor and the process may never have been tried, and volatility wasn't calculated. * marks an adsorbed species, (g) a gas and (s) a solid. Formulas show which atoms are joined, and no multiple bonds.", "caveat": "In rev-vdW-DF2's tests of this slab with Cl, CO and an adatom, a finer k-mesh than the energies' moved an energy of adsorption by up to 0.04 eV (2.1%), a wider cell (where the site was the same) by 0.010 eV (0.5%), and more held layers by 0.02 eV (0.8%), where the percentages are of those energies' mean size.", "series": ["Thermal ALD on W(110) with Zn(C2H5)2, in which the metal's precursor changes", "Thermal ALD on W(110) from WF6, in which the co-reactant changes", "Thermal ALD from WF6 and Zn(C2H5)2, in which the film or its face changes"], "conditions": "WF6 at 10 Pa for 2 s, then Zn(C2H5)2 at 100 Pa for 10 s, each followed by 5 s in vacuum.", "method": {"slab": "The slab was cut from the crystal at rev-vdW-DF2's lattice (a = 3.172 Å), and is 6.7 Å thick, with its lowest 50% of atoms held.", "dft": "Plane-wave PAW DFT in our DFT code. Each adsorbed fragment and each step was calculated alone on a slab about 11 to 14 Å wide. Learned potentials proposed poses and paths, and rev-vdW-DF2 gave the structures and the adsorbates' harmonic vibrations. r²SCAN+rVV10, optB88-vdW and RPBE are single points on those. optB88-vdW is close kin to rev-vdW-DF2, so their agreement shows little. RPBE has no dispersion, and can leave a molecule unbound on those structures, which acts as a false barrier to its landing, so its kinetics means little for bulky precursors.", "network": "The steps were listed by rule: the loss of each ligand, the scissions of small fragments, chosen transfers of H and of ligands, and the ways to volatile products. A step outside that list may be faster. A metal complex or silane that any of our cycles doses is taken only in the pose in which it lands, even where a step makes it on the face. Some have a form that is lower by 0.2 to about 2 eV, so such a step can be far too slow. No step here joins C* to C2*, which can matter. The co-reactant by itself runs on all this cycle's steps, which depend on the precursor's ligands, so its own deposit, and whether growth counts as self-limited, can differ greatly between cycles on one face.", "rates": "Harmonic transition-state theory, on the adsorbates' own modes less a saddle's lowest, with those under 50 cm⁻¹ raised to that, and ideal gases with their full entropy. There's no tunnelling, and equivalent paths count once. Diffusion and a molecule's landing in its adsorbed state are assumed to have no barrier. An atom joins or leaves a solid, with no barrier, as a bare adatom. On a flat face a lone one usually lies well above the solid, so the last ligand may leave more easily at a real step or island. A metal atom can also do so with one of the face's O, as at a kink, and in a further run with one halogen. Either can give etching, which may or may not be real. Where DFT's layers of a compound film's own elements, or of Al or Zn, gather into islands, atoms also pass straight between those and the solids, which can speed etching as well as growth, though a step's values are a lone adatom's. Other atoms first have to leave theirs.", "simulation": "Our own mean-field rate equations, with 15 sites a nm² and nothing fitted to measurements, ran from the clean face for up to 100 cycles. Residues can go on building up for thousands, so even a growth that isn't marked as still changing may later fall, or stop. By-products never return, one with a metal, Si or B but no C or H leaves no faster than its vapour pressure in that functional allows (where it isn't also a reactant, and the calculated solids and 100 Pa of O2 can make it up; RPBE's is often many powers of ten above the others', and can give false etching), and the face keeps its structure. In a cycle, residues stay on top and block the face, and a solid that their chemical potentials favour is only noted. The precursor was also run by itself, on the steps that all its cycles on this face share, and once more with its metal's carbides, nitrides, oxides and phosphides free to grow and one atomic layer of the film within reach. Any carbon of its own can also become graphite, with no barrier, in a third such run, and in no other. In those three its own O, and its N except on a nitride, are crowded as its other fragments are. No other solid has a surface of its own, so the model can miss the growth of an oxide that ends a real window. The cycles ended sooner only where they repeated exactly, or were very slow to integrate. Any others are marked as still changing if their deposit varied by over 5% plus 0.005 atoms a nm² in the last 30, unless they swing. A swing's mean can depend on the time steps. Bare foreign adatoms that are under 1e-20 a site name no solid, unless the face also holds islands of them, or bare carbon chains.", "crowding": "A fragment's binding weakens as in DFT's layers of it, or of one with the same two or more atoms other than H, and steeply beyond the densest, which a small cell can make too sharp for a large ligand. Any other, and NH3, is raised by the layer's spreading pressure times its van der Waals footprint, and if it's volatile by at most its binding. Any attraction in DFT's layers is left out, unless single atoms gather into islands. A gas with a calculated vapour pressure counts as volatile above 1e-4 Pa, a sharp switch that can itself start or stop the growth. Only this cycle's own layers lend their curves, so another cycle on this face may crowd the same fragment differently. A molecule that may lie on top of the layer takes almost no room, so one that evaporates slowly can pile up past a layer. A metal complex's saddle is raised as its reactants are, and any other by the mean of its two sides. There are no hydrogen bonds between unlike species, so NH3 and H2O are hindered too much. In 5678 of our rev-vdW-DF2 calculations of a fragment or a saddle in a layer of another, made after this rule was chosen, the mean rise was 0.52 eV, and 0.80 eV by this rule, whose mean error was 0.50 eV (77% of the rises' mean size). 40% of those layers were of O, CO, Cl or F, and 75% on pure metals. A full layer can jam, since a step's products need their whole size in it, which can give a false lack of growth. Growth can be very sensitive to those sizes: making one residue 7% smaller cut one cycle's a hundredfold, and giving fragments that differ only in H their own sizes, in place of one, moved some onsets by over 200 K, in several functionals alike. The model also assumes that H crowds only H, that bare metal atoms crowd only each other, that a co-reactant's own O, N, halogen, Si, B, Al or Zn species crowd only each other (but for O beside a halide or oxide precursor), and that all the rest crowd each other. In DFT's layers those groups do crowd each other. The assumption stands in for a real layer's defects and for reactions on top of it, so the groups' amounts can add up to more than a real face holds. One further run has a single group."}, "checks_against_measurements": ["This model missed our pass mark against published processes (70% of each outcome right, and temperatures within 50 K, better than guessing their median and 75% in order). So did an earlier version, whose cases guided its changes. It ran at its own doses, on flat faces, and is fitted to no case, but wasn't built blind to any. Growth counted, self-limited or not, at any temperature that the paper tried, unless one foreign solid stayed favoured. The figures are rev-vdW-DF2's. Its new cases are too few for a pass. Of 6 processes that grew the metal, it grew it in 3, but all of those are just old cases with one more dose. In 6 that grew an oxide or a nitride, it grew no metal, but nothing else either. For 7 precursors, its temperatures of decomposition were a mean 219 K from the published ones (42% of the absolute temperature; +162 K with its sign), or 120 K (23%; +40 K) if their carbon can become graphite, against 85 K for guessing their median. Many of the published ones are only upper bounds, and one is disputed. On the old cases, which are no test of the changes, it grew the metal in 19 of the 24 that did (RPBE in 4, and rev-vdW-DF2 in 2 if every adsorbate crowds every other), and wrongly in 3 of the 11 that didn't. It was off by 78 K (16%; +58 K) in 18 lowest reported temperatures of growth, against 47 K for guessing, and by 267 K (50%; +255 K) in 8 of decomposition, or 126 K (24%; +37 K) with graphite, against 86 K. Temperatures outside 50 to 650 °C count as those ends, and without graphite 9 of the 15 precursors didn't decompose below 650 °C. Most of the processes that grew the metal burn the ligands of Ru, Rh or Ir, and none confirms the model's growth from a chloride, or of a silicide or an aluminide.", "The model also missed our pass mark on published processes for Co, Cu, Ni, Pt, W and four nitrides, with no silicide or aluminide among them. They were listed beforehand, but the model was then changed after runs on closely related cycles, and a few weren't calculated. In rev-vdW-DF2 it grew the metal in 13 of 15 that did (7 if every adsorbate crowds every other, and 4 in RPBE), though two of those were only a Cu precursor's own decomposition. The count stayed at 13 until more of nitrogen's steps were added, which made it 14, but that came after these results had been seen, so the gain is no test. It grew the metal in just 2 of 12 more that had been set aside as poorer tests. It grew a conducting nitride in 2 of 10 that did, and only from 450 °C. Of 28 that gave an oxide, another nitride or nothing, it wrongly grew the conductor in 11 (4 with that crowding), and nothing in 14. With O₂ or O₃ as the only co-reactant, all 12 processes of Co, Cu, Ni and W really gave oxides, but it gave the metal in 7. It was off by a mean 122 K (23% of the absolute temperature; +89 K with its sign) in 11 lowest reported temperatures of growth, most of all on the nitrides, against 79 K for guessing their median. In 11 temperatures of decomposition, many only bounds and none on Cu or Ni, it was off by 264 K (51%; +264 K), or 135 K (26%; +84 K) with graphite, against 66 K. Those figures count as 650 °C the 2 that didn't grow below that, and the 7 that didn't decompose (1 with graphite).", "Against the tabulated enthalpies of 26 whole reactions of 12 precursors (halides, carbonyls and RuO₄), for each molecule of precursor, the mean absolute error was 1.57 eV (47% of the mean size) in rev-vdW-DF2, 1.59 (47%) in r²SCAN+rVV10, 1.94 (57%) in optB88-vdW and 1.76 (52%) in RPBE. Every one was too far uphill in every method, so the methods' spread doesn't show this error. VASP repeated three of them in all but RPBE, and was a further 0.05 to 0.36 eV uphill (2% to 13% of the error). In rev-vdW-DF2, 93 differences between them of over 0.3 eV (5.1 on average) were 15% off, and 95% had the right sign. So rev-vdW-DF2 missed our pass mark (0.5 eV and 15%). For 3 that burn two precursors' ligands, the mean absolute error was 5.53 eV (8.9% of the mean size) in rev-vdW-DF2, 4.46 (7.1%) in r²SCAN+rVV10, 5.67 (9.1%) in optB88-vdW and 4.88 (7.8%) in RPBE. So rev-vdW-DF2 missed our pass mark (the same).", "Against 15 barriers of small molecules on Ru, Rh, Ir and NiAl, derived from measurements (three are those of functionals that match molecular beams, one of them RPBE), the mean absolute error was 0.41 eV (46% of the mean size) in rev-vdW-DF2, 0.50 (55%) in r²SCAN+rVV10, 0.35 (39%) in optB88-vdW and 0.16 (18%) in RPBE. On average rev-vdW-DF2 put the 7 from the gas 0.56 eV (77%) too low, the 5 splittings on the surface 0.29 eV (31%) too low and the 3 recombinations 0.28 eV (22%) too high. In rev-vdW-DF2, 29 differences between them of over 0.2 eV (0.87 on average) were 58% off, and 86% had the right sign. So rev-vdW-DF2 missed our pass mark (0.2 eV and 25%, with differences under 50% off and 85% right in sign). RPBE met it. Trends between faces are barely tested. No measured case had a halogen, a precursor or a large ligand, or was on Mo or a silicide.", "Against 9 binding energies of H, O and small molecules on Ru, Rh and Ir, derived from measurements, the mean absolute error was 0.33 eV (29% of the mean size) in rev-vdW-DF2, 0.49 (43%) in r²SCAN+rVV10, 0.33 (29%) in optB88-vdW and 0.29 (25%) in RPBE. In rev-vdW-DF2, all of them were too strong. RPBE's error is mostly that of NH₃ and two alkanes, which it binds too weakly or not at all. In rev-vdW-DF2, 7 differences between them of over 0.2 eV (0.61 on average) were 25% off, and 100% had the right sign. So rev-vdW-DF2 missed our pass mark (0.2 eV and 25%, with differences under 50% off and 85% right in sign). Trends between faces are barely tested. No measured case had a halogen, a precursor or a large ligand, or was on Mo or a compound."], "this_network": {"fragments": 42, "steps": {"with a saddle": 51, "with no saddle on their lowest proposed path": 4, "with an estimated top": 8, "dropped, since a fragment of theirs falls apart by itself": 2, "left out for want of a value": 1}, "layers": 9, "left_out": ["Zn(C2H5)* + WF6* → Zn(C2H5)F* + WF5*"]}, "how_steps_are_given": "Each functional's list is the reaction energy and the barrier (electronic, in eV), and log10 of the rate constant per second at 200, 300 and 400 °C. All are for the bare face, and count from reactants that lie apart, so crowding changes them. A rate is the constant times each reactant's coverage, and a landing's is for one site at its dose's pressure. The bonds and the prefactor are rev-vdW-DF2's, and the prefactor goes with the electronic barrier at 300 °C. The lists of fastest steps rank only scissions, chosen transfers and desorption, and not additions or most other reverse steps, which may be faster.", "cycle": {"simulation": "rev-vdW-DF2's at 400 °C", "outcome": "no growth of W, with solid C favoured", "route": "A closed route for one unit of film, which doesn't run at any useful rate. It's pieced together from the commonest steps in any of that simulation's cycles, with a preference for taking up a co-reactant and for ordinary by-products.", "net": {"reaction": "WF6(g) + 6 Zn(C2H5)2(g) → W(s) + 6 Zn(C2H5)F(g) + 6 C2H4(g) + 3 H2(g)", "electronic energy, and free energy at 200, 300 and 400 °C with each gas at 1 bar, in eV": {"rev-vdW-DF2": [5.0, -1.22, -2.34, -3.44], "r²SCAN+rVV10": [5.9, -0.32, -1.43, -2.54], "optB88-vdW": [5.02, -1.21, -2.32, -3.42], "RPBE": [4.37, -1.85, -2.96, -4.07]}, "agreement": "The functionals agree on the sign at 300 °C, where they differ by up to 1.53 eV, or 68% of its mean size.", "by_other_methods": {"about": "Enthalpy at 298 K, partly from measurement. The gases and the solid's free atoms are in each method, in Gaussians, with rev-vdW-DF2's vibrations. The atoms condense by their elements' measured enthalpies of sublimation (CRC Handbook, 2000), and a compound forms from its elements in rev-vdW-DF2. It has no spin–orbit coupling, whose lowering of a heavy atom would put deposition further downhill. No rate or simulation uses it. Against the tabulated enthalpies of 12 reductions of gaseous halides and oxides by H₂, the mean absolute error was 0.46 eV (20% of the mean size) in ωB97M-V, 0.55 (23%) in ωB97M(2) and 0.35 (15%) in CCSD(T). So ωB97M-V missed our pass mark (0.5 eV and 15%). On the 26 reactions by which the slabs' methods were checked, the mean absolute error was 0.72 eV (21% of the mean size) in ωB97M-V, 0.85 (25%) in ωB97M(2) and 0.32 (9.4%) in CCSD(T). On the 3 that burn ligands, the mean absolute error was 1.68 eV (2.7% of the mean size) in ωB97M-V, 1.68 (2.7%) in ωB97M(2) and 0.32 (2.1%) in CCSD(T) (on the 1 that gave a value). No scored case had Rh or Ir.", "enthalpy_at_25_°C_eV": {"CCSD(T)": 3.73, "ωB97M-V": 3.47, "ωB97M(2)": 4.06}}}, "doses": [{"dose": "WF6", "sum": "WF6(g) → W(s) + 6 F*", "steps": [{"step": "WF6(g) → WF6*", "rev-vdW-DF2": [-1.14, 0.0, 3.7, 3.6, 3.6], "r²SCAN+rVV10": [-1.62, 0.0, 3.7, 3.6, 3.6], "optB88-vdW": [-1.32, 0.0, 3.7, 3.6, 3.6], "RPBE": [-0.17, 0.0, 2.7, 2.5, 2.5]}, {"step": "WF6* → WF5* + F*", "rev-vdW-DF2": [-1.99, 0.0, 13.0, 13.1, 13.1], "r²SCAN+rVV10": [-2.14, 0.0, 13.0, 13.1, 13.1], "optB88-vdW": [-1.86, 0.0, 13.0, 13.1, 13.1], "RPBE": [-1.49, 0.0, 12.4, 12.1, 12.0], "bonds_at_the_saddle": "W–F 2.18 Å", "log10_prefactor": 13.1}, {"step": "WF5* → WF4* + F*", "rev-vdW-DF2": [-0.54, 0.29, 9.2, 9.8, 10.1], "r²SCAN+rVV10": [-0.55, 0.28, 9.3, 9.9, 10.2], "optB88-vdW": [-0.55, 0.28, 9.3, 9.9, 10.2], "RPBE": [-0.55, 0.35, 8.5, 9.2, 9.6], "bonds_at_the_saddle": "W–F 2.09 Å", "log10_prefactor": 12.3}, {"step": "WF4* → WF3* + F*", "rev-vdW-DF2": [-0.26, 0.67, 5.8, 7.1, 7.9], "r²SCAN+rVV10": [-0.26, 0.74, 5.1, 6.5, 7.4], "optB88-vdW": [-0.24, 0.67, 5.8, 7.1, 7.9], "RPBE": [-0.27, 0.73, 5.3, 6.6, 7.5], "bonds_at_the_saddle": "W–F 2.48 Å", "log10_prefactor": 13.0}, {"step": "WF3* → WF2* + F*", "rev-vdW-DF2": [-0.03, 0.67, 6.2, 7.4, 8.3], "r²SCAN+rVV10": [-0.02, 0.72, 5.6, 6.9, 7.9], "optB88-vdW": [-0.03, 0.66, 6.3, 7.5, 8.4], "RPBE": [0.12, 0.59, 7.0, 8.1, 8.8], "bonds_at_the_saddle": "W–F 2.92 Å", "log10_prefactor": 13.3}, {"step": "WF2* → WF* + F*", "rev-vdW-DF2": [0.23, 0.71, 5.9, 7.2, 8.1], "r²SCAN+rVV10": [0.23, 0.79, 5.0, 6.5, 7.5], "optB88-vdW": [0.23, 0.71, 5.9, 7.2, 8.2], "RPBE": [0.08, 0.51, 8.1, 9.0, 9.7], "bonds_at_the_saddle": "W–F 2.59 Å", "log10_prefactor": 13.5}, {"step": "WF* → W* + F*", "rev-vdW-DF2": [0.62, 0.96, 2.4, 4.1, 5.4], "r²SCAN+rVV10": [0.65, 1.06, 1.3, 3.2, 4.6], "optB88-vdW": [0.61, 0.93, 2.6, 4.4, 5.6], "RPBE": [0.86, 1.13, 0.5, 2.6, 4.1], "bonds_at_the_saddle": "W–F 3.23 Å", "log10_prefactor": 12.5}, {"step": "W* → W(s)", "reaction_energy_eV": {"rev-vdW-DF2": -1.3, "r²SCAN+rVV10": -1.36, "optB88-vdW": -1.22, "RPBE": -1.2}}]}, {"dose": "Zn(C2H5)2", "sum": "6 Zn(C2H5)2(g) + 6 F* → 6 Zn(C2H5)F(g) + 6 C2H4(g) + 3 H2(g)", "steps": [{"step": "Zn(C2H5)2(g) → Zn(C2H5)2*", "times": "6", "rev-vdW-DF2": [-1.81, 0.0, 4.9, 4.8, 4.8], "r²SCAN+rVV10": [-2.24, 0.0, 4.9, 4.8, 4.8], "optB88-vdW": [-1.8, 0.0, 4.9, 4.8, 4.8], "RPBE": [-0.56, 0.0, 4.9, 4.8, 4.8]}, {"step": "Zn(C2H5)2* + F* → Zn(C2H5)2F*", "times": "6", "note": "In DFT further bonds parted beyond its top.", "rev-vdW-DF2": [0.2, 0.26, 10.6, 11.0, 11.3], "r²SCAN+rVV10": [0.22, 0.32, 9.9, 10.5, 10.9], "optB88-vdW": [0.18, 0.21, 11.0, 11.4, 11.7], "RPBE": [0.19, 0.19, 11.2, 11.6, 11.9], "bonds_at_the_saddle": "Zn–F 2.54 Å", "log10_prefactor": 13.3}, {"step": "Zn(C2H5)2F* → Zn(C2H5)F* + C2H5*", "times": "6", "rev-vdW-DF2": [-0.86, 0.07, 12.5, 12.7, 12.8], "r²SCAN+rVV10": [-0.91, 0.09, 12.3, 12.5, 12.6], "optB88-vdW": [-0.74, 0.05, 12.7, 12.8, 12.9], "RPBE": [-0.95, 0.01, 13.0, 13.1, 13.1], "bonds_at_the_saddle": "Zn–C 2.43 Å", "log10_prefactor": 13.3}, {"step": "Zn(C2H5)F* → Zn(C2H5)F(g)", "times": "6", "rev-vdW-DF2": [2.07, 2.07, -5.5, -1.8, 0.7], "r²SCAN+rVV10": [2.42, 2.42, -9.2, -4.9, -1.9], "optB88-vdW": [2.13, 2.13, -6.2, -2.4, 0.3], "RPBE": [1.36, 1.36, 2.0, 4.4, 6.0], "log10_prefactor": 16.4}, {"step": "C2H5* → C2H4* + H*", "times": "6", "rev-vdW-DF2": [-0.65, 0.26, 11.2, 11.5, 11.7], "r²SCAN+rVV10": [-0.79, 0.26, 11.2, 11.5, 11.7], "optB88-vdW": [-0.59, 0.31, 10.7, 11.1, 11.4], "RPBE": [-0.55, 0.31, 10.7, 11.1, 11.4], "bonds_at_the_saddle": "C–H 1.52 Å", "log10_prefactor": 13.8}, {"step": "C2H4* → C2H4(g)", "times": "6", "rev-vdW-DF2": [1.88, 1.88, -3.1, 0.4, 2.8], "r²SCAN+rVV10": [2.23, 2.23, -6.9, -2.7, 0.2], "optB88-vdW": [1.7, 1.7, -1.3, 1.9, 4.1], "RPBE": [1.05, 1.05, 5.6, 7.6, 9.0], "log10_prefactor": 16.9}, {"step": "2 H* → H2*", "times": "3", "rev-vdW-DF2": [1.03, 1.07, 2.5, 4.6, 6.0], "r²SCAN+rVV10": [1.21, 1.23, 0.6, 3.0, 4.8], "optB88-vdW": [1.0, 1.05, 2.8, 4.7, 6.1], "RPBE": [1.01, 1.06, 2.7, 4.7, 6.1], "bonds_at_the_saddle": "H–H 1.05 Å", "log10_prefactor": 14.0}, {"step": "H2* → H2(g)", "times": "3", "rev-vdW-DF2": [0.43, 0.43, 10.3, 11.0, 11.5], "r²SCAN+rVV10": [0.58, 0.58, 8.8, 9.7, 10.4], "optB88-vdW": [0.37, 0.37, 11.0, 11.5, 11.9], "RPBE": [0.25, 0.25, 12.2, 12.6, 12.8], "log10_prefactor": 14.8}]}]}, "competing_reactions": {"fastest_steps_of_each_reactant_and_ligand": {"WF6*": [{"step": "WF6* → WF5* + F*", "values": "as above"}, {"step": "WF6* + Zn* → WF5* + ZnF*", "note": "Its top isn't a converged saddle, but is held where a learned potential's was. In DFT further bonds parted beyond its top.", "rev-vdW-DF2": [-1.72, 0.07, 10.7, 10.9, 11.0], "r²SCAN+rVV10": [-1.86, 0.0, 11.9, 11.8, 11.8], "optB88-vdW": [-1.61, 0.13, 10.1, 10.4, 10.5], "RPBE": [-1.29, 0.23, 9.0, 9.4, 9.7], "log10_prefactor": 11.5}, {"step": "WF6* + H* → WF5* + HF*", "note": "Its top isn't a converged saddle, but is held where a learned potential's was. In DFT further bonds parted beyond its top.", "rev-vdW-DF2": [-0.37, 4.4, 5.8, 6.9], "r²SCAN+rVV10": [-0.33, 0.83, 3.8, 5.4, 6.5], "optB88-vdW": [-0.22, 4.4, 5.9, 6.9], "RPBE": [-0.05, 0.65, 5.7, 6.9, 7.8], "log10_prefactor": 12.6}, {"step": "WF6* → WF6(g)", "rev-vdW-DF2": [1.14, 1.14, 3.7, 5.6, 7.0], "r²SCAN+rVV10": [1.62, 1.62, -1.5, 1.4, 3.4], "optB88-vdW": [1.32, 1.32, 1.8, 4.1, 5.7], "RPBE": [0.17, 0.17, 13.0, 13.1, 13.1], "log10_prefactor": 15.7}], "Zn(C2H5)2*": [{"step": "Zn(C2H5)2* → Zn(C2H5)* + C2H5*", "rev-vdW-DF2": [-0.83, 0.02, 12.4, 12.4, 12.5], "r²SCAN+rVV10": [-0.89, 0.07, 11.8, 11.9, 12.0], "optB88-vdW": [-0.72, 0.0, 12.6, 12.6, 12.6], "RPBE": [-0.86, 0.0, 12.8, 12.7, 12.7], "bonds_at_the_saddle": "Zn–C 2.71 Å", "log10_prefactor": 12.6}, {"step": "Zn(C2H5)2* → Zn(C2H5)2(g)", "rev-vdW-DF2": [1.81, 1.81, -1.8, 1.5, 3.7], "r²SCAN+rVV10": [2.24, 2.24, -6.3, -2.3, 0.6], "optB88-vdW": [1.8, 1.8, -1.7, 1.5, 3.8], "RPBE": [0.56, 0.56, 11.5, 12.4, 13.1], "log10_prefactor": 17.4}], "C2H5*": [{"step": "C2H5* → C2H4* + H*", "values": "as above"}, {"step": "C2H5* → CH3CH* + H*", "rev-vdW-DF2": [-0.49, 0.44, 9.7, 10.3, 10.7], "r²SCAN+rVV10": [-0.58, 0.46, 9.5, 10.2, 10.6], "optB88-vdW": [-0.45, 0.48, 9.2, 9.9, 10.4], "RPBE": [-0.44, 0.5, 9.1, 9.8, 10.3], "bonds_at_the_saddle": "C–H 1.64 Å", "log10_prefactor": 14.2}, {"step": "C2H5* → CH2* + CH3*", "rev-vdW-DF2": [-0.6, 1.15, 2.4, 4.4, 5.9], "r²SCAN+rVV10": [-0.73, 1.25, 1.3, 3.5, 5.1], "optB88-vdW": [-0.55, 1.13, 2.6, 4.6, 6.1], "RPBE": [-0.5, 1.17, 2.2, 4.3, 5.8], "bonds_at_the_saddle": "C–C 2.11 Å", "log10_prefactor": 14.6}]}, "the_precursor_alone": {"about": "One dose and purge of the precursor on the clean face at 400 °C, in rev-vdW-DF2's simulation.", "gases_given_off_less_taken_up_per_nm2": {"WF6(g)": -2.4, "WF5(g)": 0.21}, "left_on_each_nm2": {"F*": 13}, "doubt": "For its gases to leave at 400 °C, the model's crowding has to weaken their binding: WF5's by at least 1.1 eV. On a real face they may stay, or react in another way.", "one_of_its_routes": "WF6(g) → W(s) + 6 F*", "steps": [{"step": "WF6(g) → WF6*", "values": "as above"}, {"step": "WF6* → WF5* + F*", "values": "as above"}, {"step": "WF5* → WF4* + F*", "values": "as above"}, {"step": "WF4* → WF3* + F*", "values": "as above"}, {"step": "WF3* → WF2* + F*", "values": "as above"}, {"step": "WF2* → WF* + F*", "values": "as above"}, {"step": "WF* → W* + F*", "values": "as above"}, {"step": "W* → W(s)", "values": "as above"}]}, "by_thermodynamics": {"about": "Each reactant's most favourable overall reaction by itself or with the film, whatever its rate, among the calculated solids and this network's gases, by rev-vdW-DF2's free energy at 300 °C.", "WF6": "none", "Zn(C2H5)2": {"reaction": "4 W(s) + Zn(C2H5)2(g) → 4 WC(s) + Zn(s) + 5 H2(g)", "electronic energy, and free energy at 200, 300 and 400 °C with each gas at 1 bar, in eV": {"rev-vdW-DF2": [-1.54, -4.38, -4.76, -5.14], "r²SCAN+rVV10": [-1.21, -4.05, -4.43, -4.82], "optB88-vdW": [-1.36, -4.2, -4.58, -4.96], "RPBE": [0.39, -2.46, -2.83, -3.22]}, "agreement": "The functionals agree on the sign at 300 °C, where they differ by up to 1.93 eV, or 47% of its mean size."}}, "decomposition_in_the_gas": {"method": "Single points in Gaussian bases in our DFT code, on PBE0-D3(BJ) structures, for the single steps that a search with the learned potential OrbMol-v2 found likeliest. Saddles have transition-state theory's rates, and bonds that break without one a ceiling, from rejoining at every collision. The rates are for 10 Pa of the vapour in 100 Pa of N2, and are forward ones alone, so less is lost where the products rejoin. Surfaces, chains and routes of several steps aren't counted, and can be far faster. Against 5 measured rates of silanes' and aluminium alkyls' eliminations at high pressure, the rates were off by a mean factor of 18.1 in ωB97M-V, 19.8 in PBE0-D3(BJ) and 86.0 in r²SCAN-D4. As free-energy barriers, in ωB97M-V, 8 differences between them of over 0.2 eV (0.68 on average) were 29% off, and 100% had the right sign. So ωB97M-V missed our pass mark (tenfold, with differences under 50% off and 85% right in sign). No transition metal's rate was checked, nor the slowing at low pressure. These rates aren't in the simulation.", "WF6": {"fastest_at_400_°C": "WF6 → WF5 + F", "log10 of a ceiling on the calculated channels' forward rate per second at 200, 300 and 400 °C": {"ωB97M-V": [-33.5, -24.4, -18.0], "PBE0-D3(BJ)": [-33.9, -24.7, -18.2], "r²SCAN-D4": [-38.8, -28.7, -21.6], "ωB97M(2)": [-34.9, -25.5, -18.9], "CCSD(T)": [-35.2, -25.7, -19.1]}}, "Zn(C2H5)2": {"fastest_at_400_°C": "Zn(C2H5)2 → Zn(C2H5) + C2H5", "doubts": ["The total lacks Zn(C2H5)2 → Zn(CH3CH) + C2H6, which has no rate but may be faster."], "log10 of a ceiling on the calculated channels' forward rate per second at 200, 300 and 400 °C": {"ωB97M-V": [-8.5, -4.7, -1.7], "PBE0-D3(BJ)": [-8.0, -4.0, -0.7], "r²SCAN-D4": [-6.4, -2.9, 0.0], "ωB97M(2)": [-8.7, -5.0, -2.1], "CCSD(T)": [-8.4, -4.7, -2.1]}}}}, "simulated_growth": {"about": "Simulated every 25 °C. Growth is the metal's atoms a nm² in the last cycle, and counts from 0.15. It's unlimited, as in chemical vapour deposition, if it's over 30 or if a dose of the precursor by itself still deposits over a quarter as much after 200 to 1,900 s of it, on the shared steps, which lack any traps or routes that this cycle's add. That deposit may then still be changing, by tenfold or more. What one reactant deposits otherwise is named at about that share, and etching is a net loss of the metal. Such rates assume an endless supply of gas. Self-limited growth needn't be saturated, since the cycle may clear the residues that stop a reactant by itself. A window is where growth is self-limited, the metal's share of the deposit is within 9 at.% of the film's, the precursor doesn't go on depositing with its residues, and no foreign solid is named. One is named only if it's favoured at the end of every dose (in unlimited growth, of the precursor's), among the elements and the incomplete set of compounds, nearly all binary, that were calculated. The face also has to hold over one atom a nm² of each of its foreign elements, even if only in whole ligands, so a solid may be favoured within a window too. Of several, the one that gains most for each of its atoms is named, though another may be more stable. All four functionals put every checked deposition from a halide, a carbonyl or RuO4 too far uphill, by about half of its enthalpy's mean size, so a lack of growth, or etching, may be false even where they agree.", "doubt": "Zn leaves as fast as its vapour pressure in the model allows at 50 °C in rev-vdW-DF2; 200 °C in r²SCAN+rVV10. That rate is an upper bound, and the pressure can be several powers of ten off, so any etching, onset or end of growth there is unsure.", "rev-vdW-DF2": {"outcomes": {"50 °C": "no growth of W, with solid WC favoured", "75 to 650 °C": "no growth of W, with solid C favoured"}, "°C": [100, 150, 200, 250, 300, 350, 400], "W in a cycle": [0, 0, 0, 0, 0, 0, 0], "W from the precursor alone": [0, 0, 0, 0.028, 0.01, 0, 0], "still_changing_in_the_last_cycle": "50 °C", "at_400_°C_where_the_cycles_give_no_growth": {"left_on_each_nm2": {"C2*": 7.0, "Zn(C2H5)*": 1.8}}}, "r²SCAN+rVV10": {"outcomes": {"50 to 650 °C": "no growth of W, with solid C favoured"}, "°C": [100, 150, 200, 250, 300, 350, 400], "W in a cycle": [0.011, 0, 0, 0, 0, 0, 0], "Zn in a cycle": [0.97, 0, -0.043, 0, 0, 0, 0], "W from the precursor alone": [0, 0, 0, 0, 0.016, 0, 0], "still_changing_in_the_last_cycle": "100 °C", "at_400_°C_where_the_cycles_give_no_growth": {"left_on_each_nm2": {"Zn*": 14, "C2*": 7.0, "Zn(C2H5)*": 2.0}}}, "optB88-vdW": {"outcomes": {"50 to 650 °C": "no growth of W, with solid C favoured"}, "°C": [100, 150, 200, 250, 300, 350, 400], "W in a cycle": [0, 0, 0, 0, 0, 0, 0], "W from the precursor alone": [0, 0, 0, 0.028, 0, 0, 0], "at_400_°C_where_the_cycles_give_no_growth": {"left_on_each_nm2": {"C2*": 7.0, "Zn(C2H5)*": 3.8}}}, "RPBE": {"outcomes": {"50 to 150 °C": "no growth of W, with solid WC favoured", "175 to 650 °C": "no growth of W, with solid C favoured"}, "°C": [100, 150, 200, 250, 300, 350, 400], "W in a cycle": [0.071, 0, 0, 0, 0, 0, 0], "W from the precursor alone": [0, 0, 0.0093, 0.0079, -0.041, -0.28, -1.3], "earlier_cycles_that_did_grow_where_the_last_doesn't,_if_ten_or_more": {"125 °C": 17}, "at_400_°C_where_the_cycles_give_no_growth": {"left_on_each_nm2": {"C2*": 7.0, "Zn(C2H5)*": 0.24}}}, "rev-vdW-DF2, if every adsorbate crowds every other": {"50 to 200 °C": "no growth of W, with solid WC favoured", "225 to 650 °C": "no growth of W, with solid C favoured"}, "rev-vdW-DF2, if a metal atom can join or leave the film with one halogen, as at a kink": {"50 to 650 °C": "no growth of W, with solid C favoured"}}, "one_simulated_cycle": {"about": "Cycle 100 of rev-vdW-DF2's simulation at 400 °C, on each nm². Only the largest amounts are given.", "doses": [{"dose": "WF6", "gases_given_off_less_taken_up": {}, "left_after_its_purge": {"C2*": 7.0, "Zn(C2H5)*": 1.8}}, {"dose": "Zn(C2H5)2", "gases_given_off_less_taken_up": {}, "left_after_its_purge": {"C2*": 7.0, "Zn(C2H5)*": 1.8}}]}, "simulated_window_up_to_400_°C": {"rev-vdW-DF2": "none", "r²SCAN+rVV10": "none", "optB88-vdW": "none", "RPBE": "none", "agreement": "No functional has one.", "rev-vdW-DF2, if every adsorbate crowds every other": "none", "rev-vdW-DF2, if the steps whose tops weren't found have no barrier": "none", "rev-vdW-DF2, if a metal atom can join or leave the film with one halogen, as at a kink": "none"}}